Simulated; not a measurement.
{"fragment": "SiH2I2", "formula": "SiH2I2", "covered_by": "F*, 8 in the cell, or 5.1 a nm²", "face": "PtSi(011)", "about": "Part of a network of reactions for the thermal atomic layer deposition of PtSi on itself. The slab was cut from the crystal at rev-vdW-DF2's lattice (a = 5.657, b = 3.626, c = 5.967 Å), and is 8.2 Å thick, with its lowest 50% of atoms held and Si outermost. In rev-vdW-DF2 it had the lowest surface energy of 37 endings of 9 low-index faces that aren't polar, each in its smallest cell, at chemical potentials midway between those of the film's equilibria with its two neighbouring solids. In rev-vdW-DF2's tests of this slab with Cl, CO and an adatom, a finer k-mesh than the energies' moved an energy of adsorption by up to 0.02 eV (1.4%), and more held layers by 0.11 eV (9.7%), where the percentages are of those energies' mean size.", "method": "Plane-wave PAW DFT in our DFT code. rev-vdW-DF2 made the structures and vibrations, from starts that learned potentials proposed, and r²SCAN+rVV10, optB88-vdW and RPBE are single points on those structures. optB88-vdW is close kin to rev-vdW-DF2, so their agreement shows little. RPBE has no dispersion, so it binds large fragments too weakly, to the slab and to each other. A star marks what is adsorbed. Energies are electronic, with no zero-point energy unless they say so. PET-MAD ran with D3 dispersion. The slab is Pt48Si48, with its lowest 48 atoms held, in a cell of 1.58 nm² by 27.5 Å, with a dipole correction. Its k-mesh is 2×2 shifted for structures and 2×2 shifted for energies, which are extrapolated from a Gaussian smearing of 0.2 eV. Each energy had a search for lower electronic states. rev-vdW-DF2's also tested for a magnet, and the other methods have spin only where it found one. In a bond or a structure the slab's atoms are marked (s) and the layer's (l), and z is from the slab's highest atom under the layer alone. Atoms count as bonded within 1.22 times the sum of their covalent radii plus 0.1 Å, and hollows of different stacking aren't told apart. Wavenumbers are with the slab held still, so by the reduced mass the stretch of a bond to one of its atoms is too low, by up to about half where that atom is much the lighter. The layer is held still too, so the stretch of a heavy atom's bond to one of its light atoms can be several times too low. The layer's copies are spectators, and whatever the equation names is added to them. Every structure has that same count, which stay whole on the slab but are arranged anew, and its energy is taken against the layer alone, as its own search arranged it, which needn't be the lowest way. What is added can squeeze the spectators into the rest of a small cell, which can cost more than on a wide face at this coverage. Only a metal atom that is added, bare or in a complex, may bond to spectators, and not if one of its ligands is their like. Any other bond to one counts as another species, and so as another step. Whether such a layer would form, or last at a process's temperature, isn't tested here.", "the_layer_alone_in_rev-vdW-DF2": {"copies_by_their_bonds": {"F to 1 Si": 8}}, "known_errors": ["Against 9 binding energies of H, O and small molecules on Ru, Rh and Ir, derived from measurements, the mean absolute error was 0.33 eV (29% of the mean size) in rev-vdW-DF2, 0.49 (43%) in r²SCAN+rVV10, 0.33 (29%) in optB88-vdW and 0.29 (25%) in RPBE. In rev-vdW-DF2, all of them were too strong. RPBE's error is mostly that of NH₃ and two alkanes, which it binds too weakly or not at all. In rev-vdW-DF2, 7 differences between them of over 0.2 eV (0.61 on average) were 25% off, and 100% had the right sign. So rev-vdW-DF2 missed our pass mark (0.2 eV and 25%, with differences under 50% off and 85% right in sign). Trends between faces are barely tested. No measured case had a halogen, a precursor or a large ligand, or was on Mo or a compound.", "That check is of clean faces. Among spectators only two values were checked, water's binding among O on Ru and CO's barrier to burning among O on Rh (with 0.44 of a layer, against the measured 0.5), and the mean absolute error was 0.18 eV (20% of the mean size) in rev-vdW-DF2, 0.33 (37%) in r²SCAN+rVV10, 0.18 (21%) in optB88-vdW and 0.27 (30%) in RPBE. These are too few for a pass.", "A lower arrangement may exist. A fragment that is no step's reactant has seldom had such a start.", "Of 161 random states and tops on covered faces, a search twice as long from another seed found one lower by over 0.1 eV for 29 (18%), by 1.12 eV at most, and only a higher one for 25. It found one for 1 of the 2 that had none.", "In 14 random cases with no spin in the narrower cells, VASP's r²SCAN+rVV10 gave the saddles' heights over their two ends within 0.008 eV of this program's on average (1.0% of their mean size), and 0.04 eV at worst."], "search": "The learned potential PET-MAD relaxed 56 starts, and then 32 changes to the lowest. The starts brought the free molecule down onto the layer or into a hole in it, or took its poses from the clean face, so a lower form may lie behind a barrier. Some were set aside, as one of the slab's atoms left its site (19 starts); a spectator rose out of contact with the slab (5 starts). Another learned potential relaxed the lowest again. DFT relaxed 6 of the proposed structures.", "reaction": "SiH2I2(g) → SiH2I2*", "its_energy_eV": {"covered": {"rev-vdW-DF2": -0.44, "r²SCAN+rVV10": -0.54, "optB88-vdW": -0.58, "RPBE": 0.44, "range": "1.02 eV, 204% of their mean size (0.14 eV without RPBE)", "signs": "differ, but only by RPBE's"}, "clean": {"rev-vdW-DF2": -0.58, "r²SCAN+rVV10": -0.65, "optB88-vdW": -0.67, "RPBE": 0.29}}, "rise_from_the_clean_face_eV": {"rev-vdW-DF2": 0.13, "r²SCAN+rVV10": 0.11, "optB88-vdW": 0.08, "RPBE": 0.15, "range": "0.07 eV, 60% of their mean size (0.05 eV without RPBE)", "signs": "agree"}, "in_rev-vdW-DF2": {"bonded": "no bond to the slab", "bonded_on_the_clean_face": "I to 1 Si", "bonds_to_the_slab_Å": "none, and the nearest contact is 3.02 Å", "own_bonds_Å": {"I1–Si2": 2.48, "Si2–H3": 1.49, "Si2–H4": 1.48, "Si2–I5": 2.44}, "bader_charge_e": 0.15, "bader_charges_e": {"I1": -0.41, "Si2": 2.27, "H3": -0.62, "H4": -0.61, "I5": -0.48}, "work_function_eV": {"the_layer_alone": 6.17, "with_it": 5.86}, "wavenumbers_cm-1": "15 17 25 33 41 86 97 309 376 514 633 749 894 2111 2202", "to_the_nearest_spectators_Å": ["I1–F(l) 3.17", "I1–F(l) 3.36", "Si2–F(l) 3.41"], "structure_Å": "I1 0.00 0.00 2.71; Si2 -0.96 -2.24 3.13; H3 -0.97 -2.95 1.81; H4 -2.33 -2.03 3.66; I5 0.35 -3.53 4.73; F(l) -0.15 2.96 1.59; F(l) 1.83 -2.57 1.58; F(l) -3.85 -3.16 1.57"}, "notes": ["SiH2I2* is bound differently on the clean face (I to 1 Si), so the two faces' values are of unlike states."], "doubts": ["Some of these results are doubtful; see the notes after them."], "notes_on_the_results": {"doubts": ["On PET-MAD 6 of 56 starts of SiH2I2* broke up, so it may split where it reaches the slab, as most of those starts put it in a ready hole in the layer. Its state is only the lowest that stayed whole."]}, "run_times": ["a search for a fragment's layers with the learned potential PET-MAD (120 atoms): 4,439 s on 16 vCPUs (AMD EPYC).", "anneals by molecular dynamics, and relaxations with a learned potential, and not DFT (104 atoms): 102 s on one shared H100.", "relaxations with a learned potential, and not DFT, 2 runs (104 to 109 atoms): 1 to 2 s each on one shared H100.", "rev-vdW-DF2 relaxation of a slab in our DFT code, 8 runs (104 to 109 atoms): 88 to 194 s each on 16 vCPUs (AMD EPYC, Intel Xeon).", "rev-vdW-DF2 single point on a slab in our DFT code, with a search for lower electronic states, 4 runs (104 to 109 atoms): 37 to 532 s each on 16 vCPUs (AMD EPYC, Intel Xeon).", "a search for a fragment's poses with the learned potential PET-MAD (101 atoms): 768 s on 16 vCPUs (AMD EPYC).", "a search for a fragment's poses among spectators with the learned potential PET-MAD (109 atoms): 380 s on 16 vCPUs (Intel Xeon).", "r²SCAN+rVV10 single point on a slab in our DFT code, with a search for lower electronic states, 2 runs (104 to 109 atoms): 178 to 185 s each on 16 vCPUs (AMD EPYC).", "optB88-vdW single point on a slab in our DFT code, with a search for lower electronic states, 2 runs (104 to 109 atoms): 48 to 198 s each on 16 vCPUs (AMD EPYC, Intel Xeon).", "RPBE single point on a slab in our DFT code, with a search for lower electronic states, 2 runs (104 to 109 atoms): 48 to 66 s each on 16 vCPUs (Intel Xeon).", "rev-vdW-DF2 force constants of an adsorbate by finite differences in our DFT code (109 atoms): 1,033 s on 16 vCPUs (Intel Xeon)."]}